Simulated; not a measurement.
{"step": "CHCHCC* → CHCC* + CH*", "face": "Ti₅Si₃(0001)", "about": "Part of a network of reactions for the thermal atomic layer deposition of Ti5Si3 on itself. The slab was cut from the crystal at rev-vdW-DF2's lattice (a = 7.444, c = 5.105 Å), and is 7.7 Å thick, with its lowest 53% of atoms held and Si and Ti outermost. In rev-vdW-DF2 it had the lowest surface energy of 13 endings of 3 low-index faces that aren't polar, each in its smallest cell, at chemical potentials midway between those of the film's equilibria with its two neighbouring solids. It's a magnet in rev-vdW-DF2, with up to 0.3 μB on an atom, and the learned potentials that proposed its structures take no spin. In rev-vdW-DF2's tests of this slab with Cl, CO and an adatom, a finer k-mesh than the energies' moved an energy of adsorption by up to 0.005 eV (0.2%), and more held layers by 0.08 eV (3.8%), where the percentages are of those energies' mean size. The moments lie in the slab's held underside, and the calculated crystal has none. They vary by a few μB a cell with the method and the k-mesh, at little cost in energy. r²SCAN+rVV10 would make the clean slab a stronger magnet, and 10 meV an atom lower than without spin, but that state isn't used.", "method": "Plane-wave PAW DFT in our DFT code. rev-vdW-DF2 made the structures and vibrations, from starts that learned potentials proposed, and r²SCAN+rVV10, optB88-vdW and RPBE are single points on those structures. optB88-vdW is close kin to rev-vdW-DF2, so their agreement shows little, and RPBE has no dispersion, so it binds large fragments too weakly. A star marks what is adsorbed. Each fragment is alone in its cell on a clean face, where a film that grows is crowded and rough. Energies are electronic, with no zero-point energy unless they say so. The slab is Ti54Si36, with its lowest 48 atoms held, in a cell of 1.44 nm² by 25 Å, with a dipole correction. Its k-mesh is 2×2 shifted for structures and 3×3 shifted for energies, which are extrapolated from a Gaussian smearing of 0.2 eV. Each energy had a search for lower electronic states. rev-vdW-DF2's also tested for a magnet, and the other methods have spin only where it found one. Wavenumbers are with the slab held still, so by the reduced mass the stretch of a bond to one of its atoms is too low, by up to about half where that atom is much the lighter. Reactants and products are each at their lowest found, and apart, from runs that aren't among those timed here. Atoms count as bonded within 1.22 times the sum of their covalent radii plus 0.1 Å, and hollows of different stacking aren't told apart.", "search": "The learned potential PET-MAD began 18 scans and 40 guesses with the bonds half made, and refined the lowest, which it also tried at 24 other places. Another learned potential climbed from 32 copies of the lowest tops. DFT tried 1 of the lowest paths, and a lower one may exist. Moves between sites and conformers are taken to be faster than the step. One calculator jumped between all these structures, which is the likely cause of any warning on its trajectory's energy.", "known_errors": ["Against 15 barriers of small molecules on Ru, Rh, Ir and NiAl, derived from measurements (three are those of functionals that match molecular beams, one of them RPBE), the mean absolute error was 0.41 eV (46% of the mean size) in rev-vdW-DF2, 0.50 (55%) in r²SCAN+rVV10, 0.35 (39%) in optB88-vdW and 0.16 (18%) in RPBE. On average rev-vdW-DF2 put the 7 from the gas 0.56 eV (77%) too low, the 5 splittings on the surface 0.29 eV (31%) too low and the 3 recombinations 0.28 eV (22%) too high. In rev-vdW-DF2, 29 differences between them of over 0.2 eV (0.87 on average) were 58% off, and 86% had the right sign. So rev-vdW-DF2 missed our pass mark (0.2 eV and 25%, with differences under 50% off and 85% right in sign). RPBE met it. Trends between faces are barely tested. No measured case had a halogen, a precursor or a large ligand, or was on Mo or a silicide.", "A random 162 steps were searched again on PET-MAD alone, about three times as hard and from another seed. In rev-vdW-DF2 its top was over 0.1 eV lower (about 14% of a typical barrier) in 24, and that much higher in 11. Only 10 of the lower ones were converged saddles that lead to the products, and those were at most 0.5 eV lower.", "As a test of the program alone, VASP made r²SCAN+rVV10 single points on the same structures for 1099 steps of smaller fragments without spin. Its barriers differed from our DFT code's by a mean 0.004 eV (0.6% of their mean size), and by at most 0.03."], "outcome": "The top is a saddle that was converged on DFT's forces, with a negative curvature along its mode. DFT relaxations from its two sides gave the structures before and after it. Those could stop at 0.05 eV/Å, so either may be a shelf and no true minimum.", "top_above_the_reactants_eV": {"rev-vdW-DF2": 1.56, "r²SCAN+rVV10": 1.62, "optB88-vdW": 1.66, "RPBE": 1.8, "range": "0.24 eV, 14% of their mean size (0.10 eV without RPBE)"}, "reaction_energy_eV": {"rev-vdW-DF2": -0.74, "r²SCAN+rVV10": -0.88, "optB88-vdW": -0.7, "RPBE": -0.55, "range": "0.33 eV, 46% of their mean size (0.18 eV without RPBE)", "signs": "agree"}, "rates": {"about": "By transition-state theory, at kT/h over the highest in free energy of the top and the two sides, with no tunnelling, diffusion or count of equivalent paths. Where two fragments meet, a constant is per site, and is to be multiplied by both coverages. The adsorbate's atoms vibrate harmonically on a rigid slab, with imaginary modes and those under 50 cm⁻¹ raised to that, which understates the entropy of what is loosely bound.", "°C": [200, 300, 400], "forward": {"rev-vdW-DF2_zero_point_change_to_the_top_eV": -0.1, "rev-vdW-DF2_prefactor_over_the_top_at_300_°C_per_s": "6.0e+12", "log10_rate_constant_per_s": {"rev-vdW-DF2": [-2.9, -0.1, 1.9], "r²SCAN+rVV10": [-3.5, -0.6, 1.4], "optB88-vdW": [-3.9, -0.9, 1.2], "RPBE": [-5.4, -2.2, 0.1], "range": [2.5, 2.1, 1.8], "range_without_RPBE": [1.0, 0.8, 0.7]}}, "backward": {"rev-vdW-DF2_zero_point_change_to_the_top_eV": 0.03, "rev-vdW-DF2_prefactor_over_the_top_at_300_°C_per_s": "4.2e+12", "log10_rate_constant_per_s": {"rev-vdW-DF2": [-12.2, -7.8, -4.8], "r²SCAN+rVV10": [-14.3, -9.6, -6.3], "optB88-vdW": [-12.8, -8.4, -5.3], "RPBE": [-12.7, -8.3, -5.2], "range": [2.1, 1.8, 1.5], "range_without_RPBE": [2.1, 1.8, 1.5]}}}, "in_rev-vdW-DF2": {"apart": {"CHCHCC*": "C to 1 Si and 2 Ti; C to 3 Ti; C to 1 Ti; C to 1 Si and 1 Ti", "CH*": "C to 1 Si and 3 Ti", "CHCC*": "C to 1 Si and 2 Ti (×2); C to 3 Ti"}, "along_the_path": {"before": {"eV_against_the_top_on_the_structures_mesh": -0.5, "parting_C3–C5_Å": 1.47, "bonded": "C to 1 Si and 2 Ti; C to 3 Ti; C to 2 Ti; H to 1 Ti; C to 1 Si and 1 Ti"}, "top": {"eV_against_the_top_on_the_structures_mesh": 0.0, "parting_C3–C5_Å": 1.92, "bonded": "C to 1 Si and 2 Ti (×3); C to 3 Ti"}, "after": {"eV_against_the_top_on_the_structures_mesh": -1.16, "parting_C3–C5_Å": 3.47, "bonded": "C to 1 Si and 2 Ti (×2); C to 3 Ti; C to 1 Si and 3 Ti"}}, "at_the_top": {"bonds_to_the_slab_Å": {"C1–Si(s)": [1.83], "C1–Ti(s)": [2.06, 2.13], "C2–Ti(s)": [2.14, 2.15, 2.19], "C3–Si(s)": [2.0], "C3–Ti(s)": [2.24, 2.3], "C5–Si(s)": [1.94], "C5–Ti(s)": [2.04, 2.29]}, "own_bonds_Å": {"C1–C2": 1.39, "C2–C3": 1.49, "C3–H4": 1.1, "C3–C5": 1.92, "C5–H6": 1.09}, "bader_charge_e": -3.54, "bader_charges_e": {"C1": -1.24, "C2": -0.64, "C3": -0.68, "H4": 0.08, "C5": -1.12, "H6": 0.07}, "work_function_eV": {"clean": 4.54, "with_it": 4.39}, "d_band_centre_of_the_bonded_atoms_when_clean_eV": 1.02, "moment_of_the_cell_μB": {"clean": 2.07, "with_it": 2.0}, "largest_move_of_a_slab_atom_Å": 0.23, "wavenumbers_cm-1": "336i 261 333 372 409 463 485 529 574 596 719 830 878 941 1068 1278 3000 3078", "structure_Å": "C1 0.00 0.00 1.06; C2 -1.13 0.81 1.01; C3 -1.21 2.26 1.32; H4 -1.23 2.51 2.39; C5 0.26 3.40 0.87; H6 0.52 3.87 1.83; Ti(s) -1.29 -1.05 -0.15; Ti(s) 0.42 1.67 -0.19; Si(s) 1.34 -0.76 0.06; Ti(s) -2.77 1.58 -0.14; Si(s) -1.41 3.70 -0.05; Ti(s) 0.89 4.40 -1.08"}}, "doubts": ["Some of these results are doubtful; see the notes after them."], "notes_on_the_results": {"doubts": ["CHCHCC* has no spin in r²SCAN+rVV10, which would make the slab a stronger magnet. Its energy includes rev-vdW-DF2's change with spin less the clean slab's, of -0.02 eV.", "CHCHCC* had the program's warning on its electronic state: unconfirmed state.", "CH* has no spin in r²SCAN+rVV10, which would make the slab a stronger magnet. Its energy includes rev-vdW-DF2's change with spin less the clean slab's, of -0.02 eV.", "CH* had the program's warning on its electronic state: unconfirmed state.", "CHCC* has no spin in r²SCAN+rVV10, which would make the slab a stronger magnet. Its energy includes rev-vdW-DF2's change with spin less the clean slab's, of -0.01 eV.", "CHCC* had the program's warning on its electronic state: unconfirmed state.", "The top has no spin in r²SCAN+rVV10, which would make the slab a stronger magnet. Its energy includes rev-vdW-DF2's change with spin less the clean slab's, of -0.01 eV.", "The top had the program's warning on its electronic state: unconfirmed state."]}, "run_times": ["a search for a fragment's poses with the learned potential PET-MAD (96 atoms): 577 s on 16 vCPUs (AMD EPYC).", "a search for a step's saddles with the learned potential PET-MAD (96 atoms): 578 s on 16 vCPUs (Intel Xeon).", "rev-vdW-DF2 search for a saddle and its ends in our DFT code, with the learned potential PET-MAD choosing the steps (96 atoms): 3,573 s on 16 vCPUs (AMD EPYC).", "rev-vdW-DF2 relaxation of a slab in our DFT code (90 atoms): 360 s on 16 vCPUs (AMD EPYC).", "rev-vdW-DF2 single point on a slab in our DFT code, with a search for lower electronic states, 5 runs (90 to 96 atoms): 38 to 9,352 s each on 16 vCPUs (AMD EPYC, Intel Xeon).", "r²SCAN+rVV10 single point on a slab in our DFT code, with a search for lower electronic states, 2 runs (90 to 96 atoms): 334 to 437 s each on 16 vCPUs (Intel Xeon).", "optB88-vdW single point on a slab in our DFT code, with a search for lower electronic states, 2 runs (90 to 96 atoms): 889 to 1,888 s each on 16 vCPUs (AMD EPYC, Intel Xeon).", "RPBE single point on a slab in our DFT code, with a search for lower electronic states, 2 runs (90 to 96 atoms): 1,175 to 2,037 s each on 16 vCPUs (AMD EPYC, Intel Xeon).", "searches for saddles and their ends with a learned potential, and not DFT (96 atoms): 23 s on one shared H100.", "rev-vdW-DF2 force constants of an adsorbate by finite differences in our DFT code (96 atoms): 1,482 s on 16 vCPUs (AMD EPYC)."]}